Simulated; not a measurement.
{"formula": "Ti3AlC", "space_group": "Pm-3m", "property": "core-level shift in X-ray photoemission", "of": {"line": "Ti 2p", "reference": "titanium, in space group 194"}, "method": {"name": "r²SCAN without spin–orbit coupling, with a core electron lifted to the Fermi level on one atom in a supercell of 40 atoms, and the valence electrons relaxed (ΔSCF). Our own script subtracts the reference crystal's result", "program": "VASP 6.6.1", "known_error": "In our tests on 43 lines of metals it missed the measured shifts by 0.3 eV on average, and Pd's and Pt's in intermetallics were about 0.6 too high."}, "notes": ["A positive shift is a higher binding energy than the reference's. The initial-state part is from the level's depth in the ground state, and the screening part is positive where the hole is screened less well than in the reference. Satellites, vibrations and surfaces are left out.", "The level's depth is from the crystal's own cell, and the screening part from two runs of the supercell with the same settings, with the hole and without. There the hole's atom is a species of its own, and the others may have softer PAW files.", "The reference was calculated at its measured structure."], "values": {"binding_energy_from_the_fermi_level_eV": 453.97, "binding_energy_shift_eV": 0.17, "initial_state_part_eV": 0.13, "screening_part_eV": 0.04, "counted_from": "the Fermi level", "reference_counted_from": "the Fermi level"}, "structure": {"cell": {"a": 4.167}, "sites": [["Ti", "3c", 0, 0.5, 0.5], ["Al", "1a", 0, 0, 0], ["C", "1b", 0.5, 0.5, 0.5]], "relaxed_in": "r²SCAN", "starting_structure": "a calculated one from the Materials Project"}, "ground_state": {"method": "r²SCAN", "program": "our DFT code", "energy_above_hull_meV_per_atom": 0, "magnetic_order": "none"}, "run_times": {"this_property": ["VASP, r²SCAN ground state with its core levels, 2 runs: 35 s (5 atoms, 1,372 k-points) and 37 s (2 atoms, 6,776 k-points) on 16 vCPUs (AMD EPYC).", "VASP, r²SCAN ΔSCF core-level binding energy from a ground state and a core-hole run, 2 runs: 8.3 min (36 atoms, 4×4×4 k-mesh) and 13 min (40 atoms, 54 k-points) on 16 vCPUs.", "Together these used 5.9 vCPU-hours.", "Its runs, timed or not, include those on its reference."]}}